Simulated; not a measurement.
{"formula": "Ba3WO5Br2", "space_group": "Cmcm", "property": "relaxed structure and formation energy", "method": {"name": "r²SCAN", "program": "dft", "known_error": "On oxides and halides in our tests, it missed measured formation enthalpies by 0.07 eV per atom and volumes by 1% on average. Its competing phases and elements may have used any of our builds. Put on one zero, their energies agreed within 0.13 meV per atom in nine of ten, but about one magnetic run in fifty ended in another state."}, "notes": ["A learned potential took the relaxation's first steps, and DFT finished it. No distortion of lower symmetry was looked for, except any that an order of spins or orbitals brings, so the crystal may be unstable against one.", "The values with spin–orbit coupling rest on a further run, with no atom moved. All the others leave it out.", "The hull is built from a list of measured and predicted phases of these elements, in the same method. Most of those were relaxed by a learned potential and then loosely by DFT, which in a few left the potential's cell as it was.", "In our tests the cohesive energies of 22 transition metals missed by 0.4 eV per atom on average, and a compound carries its elements' errors in proportion.", "A label such as Ba1 counts that element's sites, in the structure's order.", "The formation energy is relative to bcc Ba, bcc W, O₂ molecules and solid Br₂.", "Our list of phases has no other structure of this formula, so none was compared.", "In a wide-gap oxide of Ti, V, Nb, Ta, Mo or W, the gap in r²SCAN is typically 0 to 15% below the measured edge of absorption, by our tests."], "values": {"formation_energy_eV_per_atom": -2.861, "energy_above_hull_meV_per_atom": 0, "cohesive_energy_eV_per_atom": 5.67, "band_gap_eV": 4.09, "gap_is_direct": true, "least_direct_gap_eV": 4.09, "density_g_per_cm3": 5.69, "volume_Å3_per_atom": 22.15, "magnetic_order": "none", "formation_energy_with_spin_orbit_eV_per_atom": -2.856, "band_gap_with_spin_orbit_eV": 4.07, "least_direct_gap_with_spin_orbit_eV": 4.07, "dimensions_of_bonding": 3, "is_polar": false, "nearest_neighbours_Å": {"W–O": 1.74, "Ba–O": 2.63, "Ba–Br": 3.26}, "neighbours": {"Ba1": "5 O (4 at 2.71 and 1 at 3.11 Å) and 4 Br (2 at 3.26 and 2 at 3.28 Å)", "Ba2": "4 O at 2.63 Å, 4 Br (1 at 3.38, 2 at 3.70 and 1 at 3.96 Å) and 1 W at 3.68 Å [distorted BaO₄Br₄ square antiprism; 2 more O at 3.90 Å]", "W": "5 O (1 at 1.74 and 4 at 1.91 Å) [WO₅ square pyramid]", "O1": "1 W at 1.74 Å and 1 Ba at 3.11 Å", "O2": "1 W at 1.91 Å and 3 Ba (2 at 2.63 and 1 at 2.71 Å)", "Br1": "6 Ba (2 at 3.28 and 4 at 3.70 Å, the nearest two 180° apart)", "Br2": "6 Ba (2 at 3.26, 2 at 3.38 and 2 at 3.96 Å)"}, "lowest_mixture_of_other_formulas": [{"formula": "Ba3W2O9", "space_group": "R-3c", "share_of_atoms": 0.424, "formation_energy_eV_per_atom": -2.919, "structure_is_from": "the Materials Project"}, {"formula": "Ba4OBr6", "space_group": "P6_3mc", "share_of_atoms": 0.333, "formation_energy_eV_per_atom": -2.667, "structure_is_from": "the Materials Project"}, {"formula": "Ba2WO5", "space_group": "Pnma", "share_of_atoms": 0.242, "formation_energy_eV_per_atom": -2.951, "structure_is_from": "the Materials Project"}], "energy_above_that_mixture_meV_per_atom": -19}, "structure": {"cell": {"a": 5.909, "b": 14.09, "c": 11.705}, "sites": [["Ba", "4c", 0, 0.1052, 0.25], ["Ba", "8f", 0, 0.3448, 0.0374], ["W", "4c", 0, 0.7611, 0.25], ["O", "4c", 0, 0.8843, 0.25], ["O", "16h", 0.2203, 0.2739, 0.6383], ["Br", "4a", 0, 0, 0], ["Br", "4c", 0, 0.507, 0.25]], "relaxed_in": "r²SCAN", "before_relaxation": {"source": "a guess, made by putting other elements into another crystal's structure, and relaxing or resizing it with learned potentials", "space_group": "Cmcm", "cell": {"a": 5.902, "b": 14.117, "c": 11.687}, "sites": [["Ba", "4c", 0, 0.1048, 0.25], ["Ba", "8f", 0, 0.3446, 0.0379], ["W", "4c", 0, 0.7607, 0.25], ["O", "4c", 0, 0.8838, 0.25], ["O", "16h", 0.2205, 0.2744, 0.6382], ["Br", "4a", 0, 0, 0], ["Br", "4c", 0, 0.5056, 0.25]]}}, "notes_on_the_results": {"notes": ["Through its 5 O and 4 Br, Ba1 shares faces with 4 Ba, edges with 6 Ba and 2 W, and corners with 4 Ba and 1 W. Through its 4 O and 4 Br, Ba2 shares faces with 3 Ba, edges with 5 Ba and 1 W, and corners with 8 Ba and 2 W. Through its 5 O, W shares edges with 4 Ba, and corners with 5 Ba.", "The relaxed crystal is itself among the listed phases, one built by analogy with a form of Ba₃WO₅Cl₂.", "No moments survive from a start with parallel spins.", "The band gap is direct, at Γ. The conduction bands are as low at a point near k = (0, 0.5, 0), to within 0.01 eV. Here k is in the reciprocal axes of the conventional cell."]}, "run_times": {"relaxation_and_ground_state": ["The learned potential PET-MAD, first guess at the structure, which DFT may not use (22 atoms): 12 s on 4 vCPUs (AMD EPYC).", "r²SCAN single point, 3 runs (22 atoms): from 13 s (16 k-points) to 38 s (80 k-points) on 4 vCPUs (Intel Xeon), summing to 76 s.", "r²SCAN relaxation (22 atoms, 24 k-points, 5 steps): 16 s on 16 vCPUs (Intel Xeon).", "r²SCAN single point with band energies (22 atoms, 24 k-points, bands at 49 k-points): 24 s on 16 vCPUs (Intel Xeon).", "r²SCAN single point with band energies (22 atoms, 24 k-points, bands at 11 k-points): 13 s on 4 vCPUs (AMD EPYC).", "r²SCAN+SOC single point with band energies (22 atoms, 16 k-points, bands at 8 k-points): 32 s on 16 vCPUs (Intel Xeon).", "Together these used 26 vCPU-minutes."]}}